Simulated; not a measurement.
{"formula": "HfRhIr2", "space_group": "P4/mmm", "property": "orbital make-up of the electronic states", "method": {"name": "r²SCAN, with Löwdin's projections of the states", "program": "our DFT code", "known_error": "In our tests on 61 crystals, our DFT code and VASP agreed within 0.05 eV on a centre and 1 point on a share nine times in ten, but another choice of orbitals often changes a share by 10 to 60% of itself, and typically moves a centre by 0.1 eV, or by 0.3 for an early metal's d and 0.7 for a metal's p."}, "notes": ["Our DFT code projects the states on free atoms' orbitals, made orthogonal by Löwdin's method, and our own script averages over energy, so counts and shares are approximate.", "A shell's centre is the mean energy of the middle 80% of its filled states, over all its element's atoms, and its marks are the means around their 10% and 90% points. Its count includes its share of the bonds, so a formally empty shell has one too.", "Energies are from the Fermi level, and states are counted down to −12 eV, or −17 for Hf 5d. A shell may have gaps between its marks, so its centre is a mean and needn't be a level. Weight in a distant band can pull a mark far out, and the centre too.", "Densities of states are of both spins, and are converged to about 5%, except beside narrow peaks and in dips. Those at the Fermi level are averaged over about 0.1 eV, so beside a steep edge they take in its tail.", "The rest of the states lies in shells that aren't named, such as most elements' outer s, or in no orbital, as between the atoms. Most metals' empty p shells aren't projected on, so their neighbours' counts and shares take in part of that weight.", "These states are calculated without spin–orbit coupling, which would split Hf 5d and Ir 5d."], "values": {"filled_shells": {"Hf 5d": {"electrons_per_atom": 3.0, "centre_eV": -3.15, "lower_mark_eV": -5.6, "upper_mark_eV": -0.6}, "Rh 4d": {"electrons_per_atom": 8.2, "centre_eV": -2.74, "lower_mark_eV": -5.1, "upper_mark_eV": -0.8}, "Ir 5d": {"electrons_per_atom": 7.9, "centre_eV": -2.96, "lower_mark_eV": -5.2, "upper_mark_eV": -0.8}}, "states_at_the_fermi_level_per_eV_per_atom": 0.68, "mean_states_per_eV_per_atom_in_ranges_from_the_fermi_level": {"−1.5 to 0 eV": 1.17, "−0.3 to 0 eV": 0.99, "0 to 0.3 eV": 0.54, "0 to 1.5 eV": 0.47}, "shares_at_the_fermi_level_percent": {"Ir 5d": 50, "Rh 4d": 22, "Hf 5d": 12, "the rest": 15}, "states_at_the_fermi_level_per_eV_per_atom_of_its_element": {"Hf 5d": 0.34, "Rh 4d": 0.6, "Ir 5d": 0.69}}, "structure": {"cell": {"a": 3.925, "c": 3.95}, "sites": [["Hf", "1a", 0, 0, 0], ["Rh", "1c", 0.5, 0.5, 0], ["Ir", "2e", 0, 0.5, 0.5]], "relaxed_in": "r²SCAN", "starting_structure": "a calculated one from the Alexandria database"}, "ground_state": {"method": "r²SCAN", "program": "our DFT code", "energy_above_hull_meV_per_atom": 0, "magnetic_order": "none"}, "notes_on_the_results": {"notes": ["Within 1.5 eV of the Fermi level the density of states, per eV and atom and averaged over about 0.1 eV, is highest (1.66) at −1.10 eV. Within 1.5 eV of the Fermi level it is lowest (0.20) at the upper end of that range."]}, "run_times": {"this_property": ["Our DFT code, r²SCAN single point with density of states (4 atoms, 9×9×9 k-mesh, 17×17×17 k-mesh for the density of states): 22 s on 4 vCPUs (AMD EPYC)."]}}